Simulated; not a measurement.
{"formula": "BaYAgS3", "space_group": "P2_1/m", "property": "effective masses", "method": {"name": "r²SCAN+rVV10 without spin–orbit coupling or phonons, as the bare bands' conductivity masses, averaged over each edge's carriers at 300 K", "program": "The DFT code and BoltzTraP2 26.3.1", "known_error": "In our tests against HSE06 with spin–orbit coupling, r²SCAN's mean masses were 8% off for the electrons of 12 semiconductors and 13% off for the holes of nine, which were mostly too light."}, "notes": ["A carrier's mass is the harmonic mean over directions.", "The distance to the next band is the least at one k-point, among the states within 0.1 eV of the edge.", "Coordinates of k are in the reciprocal axes of the conventional cell.", "The remaining notes are on the crystal's structure and ground state.", "r²SCAN+rVV10 puts Cu's and Ag's filled d levels too high, so such a compound's gap is typically 0.6 to 1.1 eV too narrow, and can close."], "caution": "The crystal's structure or ground state is in some doubt; see the notes after the results.", "structure": {"cell": {"a": 8.343, "b": 4.09, "c": 9.112, "beta": 106.06}, "sites": [["Ag", "2e", 0.0909, 0.25, 0.0912], ["Ba", "2e", 0.2081, 0.25, 0.7468], ["Y", "2e", 0.6768, 0.25, 0.6582], ["S", "2e", 0.1078, 0.25, 0.3718], ["S", "2e", 0.5486, 0.25, 0.3469], ["S", "2e", 0.7505, 0.25, 0.9719]], "relaxed_in": "r²SCAN+rVV10", "starting_structure": "a calculated one from the Open Quantum Materials Database"}, "values": {"electron_mass_mₑ": 0.5, "electron_masses_by_direction_mₑ": {"along b": 0.33, "at 5° from a": 0.4, "at 5° from the normal to the ab plane": 2.2}, "electron_density_of_states_mass_mₑ": 0.62, "effective_density_of_conduction_states_at_300_K_per_cm3": 1.2e+19, "conduction_bottom_at": "zone-boundary point k = (0, 0, 0.5)", "distance_to_the_next_conduction_band_eV": 0.42, "hole_mass_mₑ": 1.2, "hole_masses_by_direction_mₑ": {"along b": 0.48, "at 9° from the normal to the bc plane": 3.2, "at 9° from c": 11}, "hole_density_of_states_mass_mₑ": 1.9, "effective_density_of_valence_states_at_300_K_per_cm3": 6.8e+19, "valence_top_at": "Γ", "distance_to_the_next_valence_band_eV": 0.27}, "ground_state": {"method": "r²SCAN+rVV10", "program": "dft", "energy_above_hull_meV_per_atom": 15, "magnetic_order": "none"}, "notes_on_the_results": {"notes": ["The remaining notes are on the crystal's structure and ground state.", "The crystal lies 15 meV per atom above another structure of this formula, one from OQMD in space group Cmcm."]}, "run_times": {"this_property": ["r²SCAN+rVV10 single point with band energies, 6 runs (12 atoms, 36 k-points): from 8 s (bands at 56 k-points) to 22 s (bands at 320 k-points) on 16 vCPUs (AMD EPYC), summing to 79 s.", "BoltzTraP2, band interpolation and Boltzmann transport (12 atoms, 4 bands, 488 irreducible k-points): 15 s on 4 vCPUs (Intel Xeon).", "Together these used 22 vCPU-minutes."]}}